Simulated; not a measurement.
{"film": "amorphous Y₂O₃", "gas": "He", "method": "Plane-wave PAW DFT in VASP 6.6.1, at Γ, in fixed periodic cells with one neutral molecule or atom of the gas. The learned potential PET-MAD-S 1.6, with D3, proposed the sites and paths, and chose the optimiser's steps. Any structure here was then relaxed on r²SCAN+rVV10's own forces, with a cutoff of 400 eV and VASP's standard PAW datasets for most non-metals. Those settings also gave the vibrations, and leave multiple bonds such as N₂'s about 1% too long. Energies are single points at those structures, with more accurate datasets and a cutoff of 600 eV, in r²SCAN+rVV10, rev-vdW-DF2, PBE0-D3(BJ) and r²SCAN. The last lacks long-range dispersion, and any of them may prefer another site or path than the first's. Spin is assumed to be absent. Energies have no zero-point or thermal term, unless they say so.", "cells": "The film is modelled by 6 periodic cells, with no surface, which were chosen from 12 for a low energy and a wide gap. First the learned potential PET-MAD-S 1.6 quenched them from the melt at a median of about 600 K/ps, with springs to keep hot anions from pairing. r²SCAN, in an earlier build of our DFT code, then aged each by keeping whichever of over 100 local disturbances lowered it, and r²SCAN+rVV10 relaxed it to zero stress. This case tried 5 of them, with their atoms relaxed again in VASP.", "check_against_measurements": "This case has no verdict of its own. r²SCAN+rVV10's medians, with zero-point energy, were compared with measurements by marks that were set beforehand. For He, Ne, H₂, O₂, Ar and N₂ in plain, melt-quenched amorphous SiO₂ they're 0.07 eV from silica glass's heats of solution on average, and five bind too strongly. That passes the mark of 0.1 eV, but is 64% of their mean size, so it shows little more than that they're small. SiO₂ of ordinary density that was built by bond switching does the same.", "known_errors": "These are in r²SCAN+rVV10, with percentages of the values' mean size. A case's cells scatter by 0.12 eV (33%) on average, as a standard deviation, so a median of five is itself rough. In cells of 22 films, nearly all of light elements, eight k-points, relaxing at the final settings, or single points in a second code (our DFT code) each moved the value by at most 0.006 eV (under 2%) on average, as did eight copies of the cell with one molecule, in the learned potential. A harder search from another seed found a site more than 0.05 eV lower in 1 of 30 cells, by 0.38 eV (57% of that one).", "film_alone": {"atoms_in_a_cell": {"O": 63, "Y": 42}, "density_g_per_cm3": 5.09, "median_gap_at_Γ_eV": {"r²SCAN+rVV10": 4.14, "rev-vdW-DF2": 3.66, "PBE0-D3(BJ)": 5.94, "r²SCAN": 4.21}}, "definitions": "A cell's energy of solution is that of moving one molecule or atom from the vacuum to the lowest site found in that cell, and is negative where it binds. The gas has to stay whole, with no new covalent bond, though it may bind to a metal's ion, and H₂O, NH₃, HF and H₂ to any cation. The potential relaxed it from dozens of starts in each cell, and r²SCAN+rVV10 from the lowest few of those. A real film also has rare sites that cells so small lack, which could hold the first of a gas more tightly. The gas's vibrations are harmonic, with the film held. One whose force constant is negative or under 0.05 eV/Å² is listed as soft, and is raised to that wherever it's used. The film's strain energy is that of its atoms as they stand, with the gas taken away, minus the relaxed film's. Two of the film's atoms count as bonded up to 0.33 Å beyond their covalent radii's sum, but not a metal to a metal, Si or Ge, nor two cations that only share an edge. A bond is listed as broken or made only if their distance also changes by more than 0.5 Å.", "cells_with_a_value": 5, "median_energy_of_solution_eV": {"r²SCAN+rVV10": 0.24, "rev-vdW-DF2": 0.28, "PBE0-D3(BJ)": 0.21, "r²SCAN": 0.3}, "methods_with_dispersion_agree": {"on_the_sign": true, "spread_eV": 0.07, "as_a_percent_of_r²SCAN+rVV10's": 29}, "r²SCAN+rVV10's_median_with_the_gas's_zero-point_energy_eV": 0.3, "by_cell": {"cell 1": {"energy_above_the_free_gas_eV": {"r²SCAN+rVV10": 0.39, "rev-vdW-DF2": 0.45, "PBE0-D3(BJ)": 0.41, "r²SCAN": 0.45}, "r²SCAN+rVV10": {"zero-point_energy_above_the_free_gas's_eV": 0.06, "gas's_wavenumbers_per_cm": [200, 280, 500], "nearest_contacts_Å": "He···Y 2.32, He···Y 2.40, He···O 2.46, He···O 2.65, He···O 2.71, He···O 2.72", "gas's_Bader_charge": -0.04, "from_its_centre_to_the_untouched_film's_nearest_atom_Å": 2.25, "film's_largest_move_Å": "O 0.27", "film's_strain_energy_eV": 0.04, "film's_bonds_changed": "none", "film's_atoms_within_4_Å_of_that_centre": "Y -0.33 -1.98 -1.17; Y -0.03 1.98 1.35; O 1.74 1.74 0.01; O -1.50 -0.40 -2.15; O 0.00 0.14 2.71; O -1.21 -2.28 0.87; O -2.12 1.31 1.18; O 1.33 -0.79 -2.35; O 2.17 -1.52 0.95; Y 2.97 -0.01 -0.84; Y -2.92 0.76 -0.87; O -1.19 2.79 -0.87; Y -2.11 -0.69 2.32; Y 0.60 -2.37 2.36; Y -0.16 0.52 -3.67; Y 1.15 3.29 -1.47"}}, "cell 2": {"energy_above_the_free_gas_eV": {"r²SCAN+rVV10": 0.24, "rev-vdW-DF2": 0.28, "PBE0-D3(BJ)": 0.21, "r²SCAN": 0.3}, "r²SCAN+rVV10": {"zero-point_energy_above_the_free_gas's_eV": 0.05, "gas's_wavenumbers_per_cm": [180, 250, 380], "nearest_contacts_Å": "He···O 2.42, He···Y 2.53, He···O 2.59, He···O 2.71, He···Y 2.72, He···O 2.72", "gas's_Bader_charge": -0.04, "from_its_centre_to_the_untouched_film's_nearest_atom_Å": 1.78, "film's_largest_move_Å": "Y 1.16", "film's_strain_energy_eV": 0.04, "film's_bonds_changed": {"broken": {"Y–O": 2}, "made": {"Y–O": 2}}, "film's_atoms_within_4_Å_of_that_centre": "O -0.43 -1.42 -1.92; Y 1.94 1.58 -0.38; O -1.01 0.62 2.30; O 0.28 2.68 0.34; Y 0.55 -1.19 2.38; O 2.32 0.33 1.39; O -2.28 1.55 -0.97; O -0.61 -2.76 0.92; O 2.73 -0.19 -1.60; Y -1.64 0.16 -2.75; Y -2.95 0.77 1.11; O -3.11 -1.33 0.14; Y -1.82 -2.75 -0.98; Y 0.38 2.34 2.55; Y 3.29 -1.49 0.31; Y 1.53 -1.91 -2.75; O 2.17 -2.61 1.74; O 2.26 -3.00 -0.97; O -0.32 1.91 -3.41; Y -1.09 3.65 -0.98"}}, "cell 3": {"energy_above_the_free_gas_eV": {"r²SCAN+rVV10": 0.27, "rev-vdW-DF2": 0.31, "PBE0-D3(BJ)": 0.23, "r²SCAN": 0.32}, "r²SCAN+rVV10": {"zero-point_energy_above_the_free_gas's_eV": 0.05, "gas's_wavenumbers_per_cm": [220, 270, 370], "nearest_contacts_Å": "He···Y 2.45, He···O 2.48, He···O 2.56, He···O 2.60, He···O 2.67, He···Y 2.82", "gas's_Bader_charge": -0.04, "from_its_centre_to_the_untouched_film's_nearest_atom_Å": 2.35, "film's_largest_move_Å": "O 0.15", "film's_strain_energy_eV": 0.03, "film's_bonds_changed": "none", "film's_atoms_within_4_Å_of_that_centre": "Y 2.35 0.67 0.16; O -1.15 1.61 -1.50; O 1.52 -0.61 1.96; O 0.18 -1.99 -1.66; O -1.57 1.20 1.80; Y -1.09 -0.44 -2.56; O -1.46 -2.00 1.36; Y -0.52 -0.54 2.74; O 1.53 2.55 1.11; Y -2.28 2.46 0.09; O 2.45 1.38 -1.87; O -3.02 -0.71 -1.48; Y -0.46 -3.47 -0.15; O 3.31 -1.27 -0.09; Y -3.42 -1.46 0.53; Y -0.09 2.83 2.62"}}, "cell 4": {"energy_above_the_free_gas_eV": {"r²SCAN+rVV10": 0.14, "rev-vdW-DF2": 0.17, "PBE0-D3(BJ)": 0.15, "r²SCAN": 0.2}, "r²SCAN+rVV10": {"zero-point_energy_above_the_free_gas's_eV": 0.04, "gas's_wavenumbers_per_cm": [110, 220, 320], "nearest_contacts_Å": "He···O 2.59, He···O 2.64, He···O 2.71, He···Y 2.78, He···Y 2.81, He···O 2.92", "gas's_Bader_charge": -0.04, "from_its_centre_to_the_untouched_film's_nearest_atom_Å": 2.46, "film's_largest_move_Å": "O 0.15", "film's_strain_energy_eV": 0.02, "film's_bonds_changed": "none", "film's_atoms_within_4_Å_of_that_centre": "O -2.19 -1.34 0.34; O 1.15 1.16 -2.07; O 2.02 0.86 1.60; Y -0.47 -2.46 1.20; Y -0.13 1.22 2.53; O 1.40 -2.56 -0.08; O -0.87 -0.81 2.70; O -2.00 1.60 -1.54; O -2.14 1.40 1.79; Y 2.68 1.56 -0.47; Y -3.18 0.64 0.03; O -0.09 -2.07 -2.56; Y -0.17 2.96 -1.79; Y 1.73 -0.70 -3.05; O 1.48 3.45 -0.38; Y -2.74 -2.34 -1.48; O 1.20 -2.56 2.81"}}, "cell 5": {"energy_above_the_free_gas_eV": {"r²SCAN+rVV10": 0.15, "rev-vdW-DF2": 0.18, "PBE0-D3(BJ)": 0.14, "r²SCAN": 0.21}, "r²SCAN+rVV10": {"zero-point_energy_above_the_free_gas's_eV": 0.05, "gas's_wavenumbers_per_cm": [200, 230, 360], "nearest_contacts_Å": "He···Y 2.46, He···O 2.56, He···O 2.67, He···O 2.73, He···O 2.79, He···O 2.81", "gas's_Bader_charge": -0.04, "from_its_centre_to_the_untouched_film's_nearest_atom_Å": 2.43, "film's_largest_move_Å": "O 0.09", "film's_strain_energy_eV": 0.01, "film's_bonds_changed": "none", "film's_atoms_within_4_Å_of_that_centre": "Y -1.11 -1.37 1.71; O 1.24 2.00 -1.01; O 0.46 -2.56 0.62; O -2.03 1.10 -1.46; O -0.16 -1.87 -2.05; O -2.18 0.56 1.69; O 0.43 -0.11 2.81; O 2.96 -0.72 0.02; Y 1.96 -2.29 -1.02; Y -1.27 -0.30 -3.00; O -2.38 -2.33 0.05; Y -0.63 2.84 -1.88; Y 2.70 -0.52 2.20; Y -0.77 1.85 2.91; Y 2.21 2.85 0.71; Y 2.20 1.07 -2.76; O 0.07 1.46 -3.57; Y -3.17 2.25 0.41; O 2.35 -1.15 -2.91"}}}, "notes_on_the_results": {"doubts": ["At cell 2's lowest site, the film has settled 0.03 eV below its first form, even with the gas taken out, so that energy counts from the settled film."]}, "run_times": ["r²SCAN+rVV10 relaxation and vibrations of the free gas, in VASP (1 atoms): 45 s on 16 vCPUs (AMD EPYC).", "single points in r²SCAN+rVV10, then rev-vdW-DF2, then r²SCAN, then PBE0-D3(BJ), in VASP, 18 runs (1 to 106 atoms): 185 to 5,882 s each on 16 vCPUs (AMD EPYC, Intel Xeon).", "r²SCAN+rVV10 relaxation of the film alone, in VASP, 9 runs (105 atoms): 367 to 1,893 s each on 16 vCPUs (AMD EPYC, Intel Xeon).", "the search for sites and paths with the learned potential PET-MAD-S 1.6, 5 runs (106 atoms): 1,366 to 4,234 s each on 16 vCPUs (AMD EPYC, Intel Xeon).", "r²SCAN+rVV10 relaxation of the gas at a site, in VASP, 20 runs (106 atoms): 268 to 638 s each on 16 vCPUs (AMD EPYC, Intel Xeon).", "r²SCAN+rVV10 search for the saddle at a top, in VASP, 44 runs (106 atoms): 482 to 2,686 s each on 16 vCPUs (AMD EPYC, Intel Xeon).", "r²SCAN+rVV10 relaxations from both sides of the highest top, in VASP, 5 runs (106 atoms): 1,697 to 3,750 s each on 16 vCPUs (AMD EPYC, Intel Xeon).", "single points in r²SCAN+rVV10, in VASP, 10 runs (105 atoms): 359 to 718 s each on 16 vCPUs (AMD EPYC, Intel Xeon).", "r²SCAN+rVV10 vibrations of the gas in the held film, in VASP, 10 runs (106 atoms): 469 to 826 s each on 16 vCPUs (AMD EPYC, Intel Xeon)."]}